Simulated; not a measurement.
{"material": "amorphous SiO₂/largely crystalline HfO₂ with an oxide layer of 75% Mg and 25% Ba", "family": "dipole layers between amorphous silica and largely crystalline hafnia", "design": {"dopant": "Mg", "codopant": "Ba", "share": 25}, "added_cations_1e14_per_cm2": {"Ba": 1.81, "Mg": 5.44}, "method": "Learned potentials made this structure. NEP89 quenched the two films, and PET-MAD relaxed them, and then, with every mass set to 25 u, melted the middle of the stack at 5000 K, held it at 3200 K for 4.5 ps, cooled it to 1400 K in 9 ps and then to 100 K, and relaxed it. r²SCAN at 500 eV (PAW, Γ point, dipole correction) then relaxed it for up to 12 steps, towards 0.12 eV/Å. Atoms tagged 0 stayed where the potentials put them, and those tagged 2 moved as one body. The undoped stacks' and crystalline oxides' values were calculated beforehand in the DFT code, with the same PAW files. A threshold shift is the vacuum step of a blank, which is the same stack with a layer of HfO₂, less this stack's.", "check_against_measurements": "This method missed its check: for six elements, differences between mean shifts were 0.32 V off, where 0.25 was allowed and predicting no change gives 0.44. That supports a large change's direction, and not its size. The other quantities are unchecked. No measured shift was compared for Ba.", "limits": "There is no silicon channel, gate metal or fixed charge, and the layer was put at the interface by hand. The potentials have no explicit long-range electrostatics. PET-MAD's energies favour large dipoles more than r²SCAN's do, so it probably exaggerates differences between layers. The slab's free faces can set its gap. The melt's height is fixed by an assumed volume for each oxide, which the added thickness mostly repeats.", "note": "This is one small glass. Its step scatters from glass to glass by 0.6 to 1.2 V, depending on the layer, so only the mean of many is a prediction. A state's shares are as the DFT code divides it among the atoms, and another division would give other shares.", "zero_of_the_shifts": "The blank only adds HfO₂ to HfO₂, which should shift nothing, yet its vacuum step lies 0.26 ± 0.05 V from that of the stack with no layer, for an unknown cause. So the zero of these shifts is unsure by about that much, and those from the blank were mostly more negative than the measured ones.", "threshold_shift_of_all_cells_V": {"mean": -0.705, "standard_error": 0.079, "cells": 128, "mean_from_the_stack_with_no_layer": -0.441}, "r2SCAN": {"vacuum_step_hafnia_less_silica_eV": -0.203, "slab_gap_eV": 4.287, "highest_filled_state_shares": {"Si": 0.0, "O": 0.95, "Hf": 0.04, "Mg": 0.02, "Ba": 0.0}, "lowest_empty_state_shares": {"Si": 0.25, "O": 0.69, "Hf": 0.02, "Mg": 0.01, "Ba": 0.03}, "threshold_shift_V": -1.663, "largest_force_left_eV_per_angstrom": 0.119, "dopants": {"Ba": {"effective_coordination_number": 4.11, "oxygen_bond_angstrom": 2.637, "share_of_its_oxygens_on_Si": 0.82, "share_of_its_oxygens_on_Hf": 0.18}, "Mg": {"effective_coordination_number": 4.5, "oxygen_bond_angstrom": 2.048, "share_of_its_oxygens_on_Si": 0.38, "share_of_its_oxygens_on_Hf": 0.71}}, "Si_O_Si_bridges": 42, "oxygens_on_one_Si": 12, "O_O_bonds": 0}, "structure_from_the_learned_potentials": {"cell_angstrom": [10.5, 10.5, 28.0], "elements": "Si O O O O Si O Si O O O O O O O O Si O O O O Si Si O Si Si Si Si O O O O O O O O O Si O O O Si Si O O O Si O Si Si Si Si O O Si O O O O O O O Si Si O O Si Si O Si O O O O O O O Hf O O O O O O Hf Hf Hf Hf Hf Hf Hf O O Hf Hf Hf Hf Hf Hf Hf Hf Hf Hf O O O O O Hf O O O Hf O O Hf O O O O O O O O O O O O O Hf O O Hf O O O O O Hf O O O O O O O Mg O O Mg O O O O Ba Mg Mg Ba Mg Mg", "tags": "0000011001100101111111111000100010000001101111100111010010010100111111102211121211121211122221211111122122122111212211122212221222112222111221121111111111111111", "positions_angstrom": [[9.438, 1.567, 7.399], [3.667, 6.087, 7.558], [10.252, 8.343, 5.778], [7.912, 2.169, 7.552], [0.241, 3.894, 8.68], [2.124, 8.244, 13.206], [7.925, 4.579, 13.308], [0.986, 3.529, 7.306], [6.335, 0.138, 7.313], [6.728, 5.201, 11.146], [5.083, 10.027, 10.925], [3.45, 8.221, 9.081], [4.907, 9.695, 5.421], [1.772, 2.186, 10.57], [9.073, 8.654, 8.278], [0.988, 4.338, 13.304], [0.909, 5.649, 12.396], [7.466, 0.354, 10.876], [1.114, 5.424, 10.721], [5.237, 9.333, 13.692], [3.168, 8.906, 12.184], [6.292, 6.698, 10.699], [8.587, 1.268, 11.61], [2.383, 8.711, 14.764], [10.3, 5.046, 9.768], [6.342, 1.71, 7.668], [2.511, 9.424, 8.491], [1.383, 8.343, 5.982], [0.61, 8.878, 13.051], [2.467, 2.821, 7.429], [5.47, 8.047, 7.362], [5.261, 2.635, 6.852], [7.906, 2.729, 11.286], [9.355, 0.16, 6.618], [1.267, 4.969, 6.632], [10.402, 2.577, 6.543], [9.43, 6.233, 9.018], [3.481, 10.419, 5.833], [10.253, 1.352, 8.793], [1.681, 10.25, 9.599], [5.24, 6.341, 9.502], [2.72, 5.62, 6.312], [4.801, 2.218, 13.459], [9.319, 4.624, 10.953], [5.786, 1.701, 9.271], [5.507, 7.544, 11.834], [9.59, 1.466, 14.374], [7.583, 8.795, 6.033], [6.082, 9.27, 6.498], [5.941, 0.893, 10.73], [4.786, 9.021, 12.188], [8.996, 7.7, 9.549], [2.229, 6.995, 5.548], [10.08, 0.83, 11.182], [9.071, 9.065, 6.689], [2.196, 9.582, 5.263], [9.421, 0.364, 15.581], [1.453, 8.596, 7.588], [3.56, 4.339, 5.645], [7.473, 7.583, 10.083], [3.37, 10.364, 7.473], [9.945, 8.232, 10.73], [4.518, 7.212, 8.37], [3.714, 2.834, 6.332], [0.614, 1.242, 13.94], [2.126, 6.682, 12.769], [9.803, 8.121, 12.364], [7.964, 4.279, 11.74], [3.873, 3.564, 13.229], [0.766, 1.066, 10.062], [5.373, 1.913, 11.893], [3.457, 1.497, 5.402], [0.482, 9.583, 20.711], [3.986, 1.809, 20.919], [4.079, 8.553, 16.821], [5.814, 3.141, 19.127], [7.501, 8.096, 17.145], [7.485, 0.337, 22.299], [4.222, 3.295, 17.11], [7.481, 9.582, 20.712], [10.066, 6.524, 12.705], [1.38, 0.25, 16.716], [9.38, 0.303, 18.481], [5.733, 6.744, 22.73], [7.54, 4.503, 18.605], [3.984, 0.335, 22.298], [9.006, 1.732, 17.105], [7.468, 9.616, 18.546], [2.34, 7.321, 16.686], [2.233, 8.174, 21.195], [9.234, 2.927, 21.215], [9.232, 4.301, 22.684], [2.234, 1.487, 22.735], [9.316, 7.033, 17.452], [5.733, 8.174, 21.195], [0.706, 9.82, 18.462], [2.335, 2.007, 17.179], [5.695, 1.805, 17.506], [7.266, 4.133, 15.145], [4.176, 4.553, 18.664], [3.95, 9.804, 18.573], [7.482, 5.593, 22.309], [3.982, 5.594, 22.309], [5.686, 8.472, 19.08], [9.232, 6.742, 22.73], [5.732, 9.548, 22.662], [5.951, 2.562, 14.573], [2.231, 4.301, 22.684], [5.734, 2.925, 21.216], [2.232, 8.452, 18.921], [2.243, 3.144, 15.523], [0.39, 8.303, 16.837], [0.483, 5.593, 22.308], [3.483, 6.197, 17.916], [3.981, 4.333, 20.73], [0.484, 0.337, 22.298], [9.25, 8.361, 19.051], [7.25, 0.563, 17.072], [2.558, 5.941, 15.367], [0.482, 4.335, 20.728], [5.733, 4.302, 22.683], [7.484, 4.335, 20.729], [0.599, 5.674, 17.156], [0.483, 1.812, 20.919], [9.236, 9.546, 22.663], [2.232, 6.743, 22.728], [9.148, 2.826, 15.189], [3.983, 7.057, 20.913], [0.482, 7.056, 20.911], [9.233, 8.172, 21.195], [9.197, 5.654, 18.927], [9.112, 3.088, 19.043], [2.235, 2.926, 21.215], [9.234, 1.486, 22.737], [7.483, 7.056, 20.912], [7.485, 1.811, 20.92], [2.333, 0.59, 18.935], [8.294, 5.535, 16.407], [0.318, 4.276, 18.609], [5.736, 1.486, 22.737], [2.234, 9.548, 22.663], [2.26, 3.493, 18.935], [5.943, 5.634, 18.537], [3.978, 9.582, 20.71], [4.08, 0.7, 16.859], [3.704, 1.13, 13.936], [3.906, 4.461, 15.162], [8.473, 8.631, 12.977], [5.711, 5.313, 15.33], [1.024, 4.658, 15.345], [7.332, 3.124, 17.052], [8.516, 1.194, 13.209], [0.359, 2.721, 17.33], [5.635, 0.45, 18.954], [6.93, 7.61, 14.494], [0.67, 9.94, 15.082], [5.431, 7.226, 17.594], [3.587, 3.805, 10.589], [3.973, 10.017, 15.114], [2.065, 2.489, 13.653]]}, "structure_after_r2SCAN": {"cell_angstrom": [10.5, 10.5, 28.0], "elements": "Si O O O O Si O Si O O O O O O O O Si O O O O Si Si O Si Si Si Si O O O O O O O O O Si O O O Si Si O O O Si O Si Si Si Si O O Si O O O O O O O Si Si O O Si Si O Si O O O O O O O Hf O O O O O O Hf Hf Hf Hf Hf Hf Hf O O Hf Hf Hf Hf Hf Hf Hf Hf Hf Hf O O O O O Hf O O O Hf O O Hf O O O O O O O O O O O O O Hf O O Hf O O O O O Hf O O O O O O O Mg O O Mg O O O O Ba Mg Mg Ba Mg Mg", "tags": "0000011001100101111111111000100010000001101111100111010010010100111111102211121211121211122221211111122122122111212211122212221222112222111221121111111111111111", "positions_angstrom": [[9.438, 1.567, 7.399], [3.667, 6.087, 7.558], [10.252, 8.343, 5.778], [7.912, 2.169, 7.552], [0.241, 3.894, 8.68], [2.27, 8.124, 13.062], [7.976, 4.509, 13.237], [0.986, 3.529, 7.306], [6.335, 0.138, 7.313], [6.787, 5.108, 11.047], [5.208, 9.894, 10.783], [3.45, 8.221, 9.081], [4.907, 9.695, 5.421], [1.806, 2.183, 10.551], [9.073, 8.654, 8.278], [1.141, 4.214, 13.125], [1.043, 5.564, 12.289], [7.564, 0.293, 10.722], [1.178, 5.422, 10.612], [5.388, 9.273, 13.55], [3.279, 8.852, 12.053], [6.338, 6.611, 10.639], [8.642, 1.192, 11.529], [2.552, 8.525, 14.614], [10.328, 5.058, 9.739], [6.342, 1.71, 7.668], [2.511, 9.424, 8.491], [1.383, 8.343, 5.982], [0.76, 8.772, 12.945], [2.467, 2.821, 7.429], [5.47, 8.047, 7.362], [5.261, 2.635, 6.852], [7.994, 2.666, 11.208], [9.355, 0.16, 6.618], [1.267, 4.969, 6.632], [10.402, 2.577, 6.543], [9.43, 6.233, 9.018], [3.481, 10.419, 5.833], [10.253, 1.352, 8.793], [1.704, 10.252, 9.594], [5.273, 6.302, 9.449], [2.72, 5.62, 6.312], [4.904, 2.047, 13.38], [9.386, 4.612, 10.94], [5.797, 1.684, 9.252], [5.549, 7.416, 11.793], [9.712, 1.308, 14.218], [7.583, 8.795, 6.033], [6.082, 9.27, 6.498], [6.024, 0.788, 10.641], [4.892, 8.934, 12.075], [9.01, 7.696, 9.544], [2.229, 6.995, 5.548], [10.138, 0.759, 11.145], [9.071, 9.065, 6.689], [2.196, 9.582, 5.263], [9.586, 0.185, 15.401], [1.453, 8.596, 7.588], [3.56, 4.339, 5.645], [7.492, 7.559, 10.078], [3.37, 10.364, 7.473], [9.991, 8.181, 10.71], [4.518, 7.212, 8.37], [3.714, 2.834, 6.332], [0.715, 1.091, 13.731], [2.29, 6.579, 12.594], [9.92, 8.02, 12.341], [8.027, 4.21, 11.676], [4.018, 3.411, 13.124], [0.799, 1.066, 10.041], [5.49, 1.758, 11.832], [3.457, 1.497, 5.402], [0.677, 9.298, 20.495], [4.181, 1.524, 20.703], [4.282, 8.291, 16.608], [5.988, 2.863, 18.916], [7.714, 7.829, 16.938], [7.68, 0.052, 22.083], [4.396, 3.03, 16.902], [7.676, 9.298, 20.496], [10.222, 6.436, 12.685], [1.58, -0.006, 16.511], [9.566, 0.039, 18.28], [5.928, 6.459, 22.514], [7.733, 4.272, 18.396], [4.179, 0.05, 22.082], [9.171, 1.5, 16.956], [7.642, 9.342, 18.337], [2.518, 7.1, 16.502], [2.428, 7.889, 20.979], [9.428, 2.642, 20.999], [9.426, 4.016, 22.468], [2.429, 1.202, 22.519], [9.508, 6.769, 17.303], [5.928, 7.889, 20.979], [0.892, 9.568, 18.263], [2.512, 1.77, 16.986], [5.871, 1.531, 17.315], [7.368, 3.927, 15.061], [4.366, 4.276, 18.468], [4.14, 9.53, 18.374], [7.677, 5.308, 22.093], [4.177, 5.309, 22.093], [5.872, 8.183, 18.855], [9.427, 6.458, 22.514], [5.926, 9.263, 22.446], [6.054, 2.357, 14.496], [2.426, 4.016, 22.468], [5.929, 2.641, 21.0], [2.421, 8.17, 18.681], [2.372, 2.945, 15.358], [0.557, 8.052, 16.643], [0.678, 5.308, 22.092], [3.66, 5.896, 17.668], [4.176, 4.049, 20.514], [0.679, 0.052, 22.082], [9.445, 8.1, 18.847], [7.43, 0.287, 16.884], [2.696, 5.751, 15.152], [0.677, 4.05, 20.512], [5.928, 4.017, 22.467], [7.678, 4.051, 20.513], [0.742, 5.409, 16.948], [0.678, 1.527, 20.703], [9.431, 9.261, 22.447], [2.427, 6.458, 22.512], [9.302, 2.669, 15.038], [4.178, 6.772, 20.697], [0.677, 6.772, 20.695], [9.428, 7.888, 20.979], [9.412, 5.405, 18.792], [9.284, 2.83, 18.822], [2.43, 2.641, 20.999], [9.429, 1.201, 22.521], [7.678, 6.772, 20.696], [7.68, 1.526, 20.704], [2.511, 0.317, 18.745], [8.384, 5.202, 16.417], [0.498, 4.008, 18.409], [5.931, 1.201, 22.521], [2.429, 9.263, 22.447], [2.447, 3.224, 18.718], [6.11, 5.366, 18.407], [4.173, 9.297, 20.494], [4.248, 0.441, 16.684], [3.791, 0.966, 13.811], [4.037, 4.264, 15.063], [8.615, 8.525, 13.004], [5.839, 5.137, 15.276], [1.173, 4.461, 15.164], [7.482, 2.837, 16.879], [8.552, 1.06, 13.118], [0.538, 2.436, 17.158], [5.822, 0.167, 18.756], [6.97, 7.469, 14.393], [0.792, 9.749, 14.906], [5.584, 6.907, 17.395], [3.699, 3.738, 10.556], [4.093, 9.841, 14.981], [2.174, 2.321, 13.479]]}, "run_times": ["melt and quench of 2 cells with the learned potential PET-MAD, 64 runs (160 atoms): 1,922 to 4,741 s each on 4 vCPUs (AMD EPYC, Intel Xeon).", "r²SCAN relaxation, 128 runs (160 atoms): 96 to 1,049 s each on 16 vCPUs (AMD EPYC, Intel Xeon).", "HSE06 single point, 4 runs (160 atoms): 416 to 700 s each on 16 vCPUs (AMD EPYC, Intel Xeon)."]}